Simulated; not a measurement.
{"formula": "YGeSe", "space_group": "P4/nmm", "property": "band gap", "method": {"name": "HSE06, without phonons or spin–orbit coupling", "program": "dft", "known_error": "In our tests HSE06 closed several narrow gaps, of up to 0.3 eV, and an optical one of 0.75 eV. A zero can also be false where the real crystal has a lower symmetry."}, "notes": ["The calculation keeps the crystal's symmetry, so it could miss a gap that needs orbitals or charges to order, or atoms to pair."], "values": {"band_gap_eV": 0.0}, "structure": {"origin_choice": 2, "cell": {"a": 3.855, "c": 9.114}, "sites": [["Y", "2c", 0.25, 0.25, 0.2829], ["Ge", "2a", 0.75, 0.25, 0], ["Se", "2c", 0.25, 0.25, 0.6222]], "relaxed_in": "r²SCAN", "starting_structure": "a calculated one from the Alexandria database"}, "ground_state": {"method": "r²SCAN", "program": "dft", "energy_above_hull_meV_per_atom": 109, "band_gap_eV": 0.0, "magnetic_order": "none"}, "run_times": {"this_property": ["HSE06 single point with band energies (6 atoms, 147 k-points, bands at 8 k-points): 12 s on 16 vCPUs (AMD EPYC)."]}}